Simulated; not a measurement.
{"material": "GaN with Sc on 8.33% of the cation sites, stress-free", "wanted": "its permittivity, stiffness and piezoelectric constants", "series": ["GaN with n Sc on cation sites, in a cell of 48 formula units, stress-free: the number n changes", "GaN with 4 X on cation sites, in a cell of 48 formula units, stress-free: the element X changes"], "method": "Plane-wave PAW DFT in our DFT code, at 0 K, in a neutral periodic cell of 48 formula units, Ga44Sc4N48, with a smooth cutoff centred at 570 eV (510 in HSE06). Structures were searched with the learned potential PET-MAD, and relaxed on the forces of r²SCAN+rVV10. The cations are in one fixed quasi-random arrangement. The cell's a and c are relaxed, and it keeps its hexagonal shape. Values in r²SCAN, PBEsol, LDA and HSE06 are each relaxed again in that functional, on its own lattice. Gaps are between the last filled and the first empty level on four k-points that include Γ, after a search for lower electronic states. Optical permittivities and Born charges are by perturbation theory, on k-points that our DFT code refines. The ions' harmonic response, the stiffness and the Berry phases are by finite differences on a shifted 2×2×2 k-mesh, and in HSE06 on those four points.", "definitions": "Permittivities are relative and at fixed strain, stiffnesses are at fixed field, and piezoelectric constants are the proper ones. All are those of one domain, with no part from moving walls, hopping defects or a change of phase. Axis 3 is c, from a cation to the anion that it bonds along c, and the tensors are averaged about it. d33f = e33/C33 and e31f = e31 − e33·C13/C33 are a clamped film's, kt² = e33²/(e33² + ε₀·ε33·C33), and the sound speed is the longitudinal one at open circuit. The effective polar frequency is that at which one vibration with all the Born charges' strength would give the ions' part of the permittivity. The shifts are means along axis 3, for a field or a strain along it, and linearity is tested only there. Coordinations are Hoppe's effective ones.", "known_errors": ["Mean errors of r²SCAN+rVV10 against measurements at room temperature, with marks that were set beforehand: undoped wurtzites' stiffness, 5% on 15 values (mark 10%); undoped wurtzites' piezoelectric constants, 17% on 6 values (mark 20%); undoped wurtzites' static permittivity, 8% on 5 values (mark 15%); d33 in wurtzite alloys other than AlScN, 57% on 4 values (mark 30%), which misses; their gain in d33, 37% on 6 changes with doping (mark 50%); wurtzites' optical permittivity, 12% on 11 values (mark 10%) and 37% on 5 changes with doping (mark 50%), which misses.", "For GaN alone, the sizes were off by these amounts: static permittivity +0 to +1% (2 values); stiffness −2 to +5% (5 values); optical permittivity +1% (1 value).", "Most alloys' measured values are films' or resonators', and laboratories differ by up to about half, so that error may not all be the method's. Strained films, GaN's piezoelectric constants and hosts other than AlN, GaN and ZnO weren't checked against measurements.", "Against denser k-meshes, in three alloys, the semilocal permittivities, stiffnesses and e33 moved by 0.2% at most, and the shears' e by under 2%.", "In 8 polar cells VASP, along our DFT code's patterns of shifts, differed on average by 12.6% in the ions' part of ε33, 1.2% in e33 and 0.3% in C33.", "In 12 nitride alloys, the standard deviation between two or three quasi-random arrangements was 0 to 8% in e33, 1 to 12% in d33f and 0 to 5% in ε33."], "phases": {"wurtzite": {"static_permittivity_33": {"r²SCAN+rVV10": 11.1, "r²SCAN": 11.19, "PBEsol": 11.75, "LDA": 11.29, "HSE06": 10.82}, "static_permittivity_11": {"r²SCAN+rVV10": 9.84, "r²SCAN": 9.9, "PBEsol": 10.41, "LDA": 10.04, "HSE06": 9.54}, "optical_permittivity_33": {"r²SCAN+rVV10": 5.65, "r²SCAN": 5.64, "PBEsol": 6.14, "LDA": 5.97, "HSE06": 5.31}, "optical_permittivity_11": {"r²SCAN+rVV10": 5.49, "r²SCAN": 5.48, "PBEsol": 5.95, "LDA": 5.79, "HSE06": 5.17}, "e33_C_per_m2": {"r²SCAN+rVV10": 0.99, "r²SCAN": 0.92, "PBEsol": 0.95, "LDA": 1.02, "HSE06": 0.96}, "e31_C_per_m2": {"r²SCAN+rVV10": -0.47, "r²SCAN": -0.44, "PBEsol": -0.46, "LDA": -0.49, "HSE06": -0.45}, "e15_C_per_m2": {"r²SCAN+rVV10": -0.3, "r²SCAN": -0.27, "PBEsol": -0.29, "LDA": -0.31, "HSE06": -0.28}, "d33_pm_per_V": {"r²SCAN+rVV10": 4.0, "r²SCAN": 3.7, "PBEsol": 4.0, "LDA": 4.1, "HSE06": 3.8}, "d31_pm_per_V": {"r²SCAN+rVV10": -1.9, "r²SCAN": -1.7, "PBEsol": -1.9, "LDA": -2.0, "HSE06": -1.8}, "d15_pm_per_V": {"r²SCAN+rVV10": -3.3, "r²SCAN": -3.0, "PBEsol": -3.4, "LDA": -3.5, "HSE06": -3.0}, "d33f_pm_per_V": {"r²SCAN+rVV10": 2.8, "r²SCAN": 2.64, "PBEsol": 2.83, "LDA": 2.85, "HSE06": 2.73}, "e31f_C_per_m2": {"r²SCAN+rVV10": -0.78, "r²SCAN": -0.71, "PBEsol": -0.75, "LDA": -0.81, "HSE06": -0.74}, "thickness_coupling_kt2_percent": {"r²SCAN+rVV10": 2.8, "r²SCAN": 2.4, "PBEsol": 2.5, "LDA": 2.8, "HSE06": 2.7}, "C33_GPa": {"r²SCAN+rVV10": 353, "r²SCAN": 350, "PBEsol": 335, "LDA": 357, "HSE06": 353}, "C11_GPa": {"r²SCAN+rVV10": 339, "r²SCAN": 336, "PBEsol": 320, "LDA": 340, "HSE06": 343}, "C12_GPa": {"r²SCAN+rVV10": 139, "r²SCAN": 134, "PBEsol": 131, "LDA": 141, "HSE06": 135}, "C13_GPa": {"r²SCAN+rVV10": 109, "r²SCAN": 105, "PBEsol": 103, "LDA": 112, "HSE06": 106}, "C44_GPa": {"r²SCAN+rVV10": 90, "r²SCAN": 91, "PBEsol": 85, "LDA": 89, "HSE06": 94}, "sound_speed_along_c_km_per_s": {"r²SCAN+rVV10": 7.86, "r²SCAN": 7.84, "PBEsol": 7.66, "LDA": 7.81, "HSE06": 7.88}, "gap_eV": {"r²SCAN+rVV10": 2.56, "r²SCAN": 2.56, "PBEsol": 2.1, "LDA": 2.34, "HSE06": 3.38}, "lattice_constants_A": {"r²SCAN+rVV10": [3.205, 5.188], "r²SCAN": [3.212, 5.199], "PBEsol": [3.21, 5.197], "LDA": [3.18, 5.151], "HSE06": [3.213, 5.192]}, "what_explains_them_in_r²SCAN+rVV10": {"c_over_a": 1.619, "mean_u": 0.3784, "least_and_most_buckling_of_a_column_A": [0.57, 0.65], "volume_per_cation_site_A3": 23.08, "density_g_per_cm3": 5.875, "by_element": {"Ga": {"coordination": 4.0, "bond_A": 1.948, "bader_charge_e": 1.66, "born_charge_11_33_e": [2.65, 2.78], "shift_against_N_pm_per_MV_per_cm": 0.24, "shift_against_N_pm_per_percent_of_strain": 0.81}, "Sc": {"coordination": 4.0, "bond_A": 2.063, "bader_charge_e": 1.9, "born_charge_11_33_e": [2.98, 3.25], "shift_against_N_pm_per_MV_per_cm": 0.34, "shift_against_N_pm_per_percent_of_strain": 2.45}, "N": {"coordination": 4.0, "bond_A": 1.955, "bader_charge_e": -1.68, "born_charge_11_33_e": [-2.68, -2.82]}}, "effective_polar_frequency_11_33_per_cm": [552, 519], "ions'_part_of_the_permittivity_33": {"linear": 5.44, "between fields of ±1 MV/cm": 5.45}, "with_the_ions_clamped": {"e33_C_per_m2": -0.88, "C33_GPa": 436}, "ions'_part_of_e33_C_per_m2": {"linear": 1.87, "between strains of ±0.5%": 1.87}}}}, "changes": {"from": "GaN, stress-free", "the wurtzite phase's static permittivity along c": {"r²SCAN+rVV10": 0.56, "r²SCAN": 0.56, "PBEsol": 0.56, "LDA": 0.59, "HSE06": 0.54, "methods_agree_on_the_sign": "yes"}, "the wurtzite phase's e33, in C/m²": {"r²SCAN+rVV10": 0.2, "r²SCAN": 0.19, "PBEsol": 0.2, "LDA": 0.21, "HSE06": 0.19, "methods_agree_on_the_sign": "yes"}, "the wurtzite phase's d33 with its plane clamped, in pm/V": {"r²SCAN+rVV10": 0.84, "r²SCAN": 0.82, "PBEsol": 0.87, "LDA": 0.87, "HSE06": 0.81, "methods_agree_on_the_sign": "yes"}, "the wurtzite phase's thickness coupling kt², in %": {"r²SCAN+rVV10": 1.2, "r²SCAN": 1.0, "PBEsol": 1.0, "LDA": 1.1, "HSE06": 1.1, "methods_agree_on_the_sign": "yes"}, "the wurtzite phase's C33, in GPa": {"r²SCAN+rVV10": -51, "r²SCAN": -49, "PBEsol": -47, "LDA": -52, "HSE06": -48, "methods_agree_on_the_sign": "yes"}}, "r²SCAN+rVV10_structure_of_the_wurtzite_phase": {"cell_A": [[9.616, 0.0, 0.0], [0.0, 11.104, 0.0], [0.0, 0.0, 10.376]], "fractional_positions": {"Ga": "0.9996 0.0010 0.0002; 0.1659 0.2501 0.9995; 0.0008 0.1667 0.2506; 0.1623 0.4157 0.2485; 0.9969 0.9998 0.5006; 0.1631 0.2509 0.5005; 0.9999 0.1670 0.7500; 0.1648 0.4174 0.7519; 0.9991 0.5003 0.0001; 0.1655 0.7497 0.0001; 0.0014 0.6669 0.2505; 0.1630 0.9158 0.2482; 0.9963 0.4991 0.5007; 0.1625 0.7517 0.5004; 0.0002 0.6661 0.7498; 0.1647 0.9166 0.7529; 0.3327 0.0001 0.0017; 0.5002 0.2485 0.0021; 0.3313 0.1694 0.2488; 0.5027 0.4122 0.2501; 0.5034 0.2472 0.4985; 0.3322 0.1638 0.7518; 0.3325 0.5006 0.0046; 0.4978 0.7514 0.9977; 0.3310 0.6718 0.2490; 0.5008 0.9184 0.2483; 0.5031 0.7517 0.5026; 0.3306 0.6688 0.7510; 0.5005 0.9171 0.7521; 0.6676 0.0001 0.0001; 0.8337 0.2493 0.0002; 0.6680 0.1653 0.2501; 0.8349 0.4131 0.2503; 0.6707 0.9988 0.5002; 0.8335 0.2493 0.5001; 0.6682 0.1631 0.7500; 0.8363 0.4161 0.7508; 0.6677 0.4975 0.0005; 0.8364 0.7517 0.9988; 0.8360 0.9189 0.2501; 0.6725 0.4999 0.5014; 0.8342 0.7504 0.5021; 0.6696 0.6687 0.7514; 0.8349 0.9171 0.7507", "Sc": "0.3328 0.0000 0.4956; 0.5002 0.4153 0.7481; 0.3307 0.5021 0.4904; 0.6670 0.6672 0.2460", "N": "0.0003 0.0024 0.1878; 0.1653 0.2506 0.1870; 0.9990 0.1652 0.4393; 0.1537 0.4126 0.4348; 0.0001 0.0010 0.6894; 0.1669 0.2504 0.6899; 0.0000 0.1669 0.9381; 0.1664 0.4171 0.9410; 0.9981 0.5007 0.1879; 0.1648 0.7499 0.1874; 0.9987 0.6649 0.4395; 0.1549 0.9137 0.4350; 0.0001 0.4997 0.6893; 0.1647 0.7517 0.6893; 0.0003 0.6660 0.9377; 0.1658 0.9166 0.9413; 0.3315 0.0014 0.1923; 0.5004 0.2467 0.1896; 0.3319 0.1772 0.4355; 0.5115 0.4125 0.4397; 0.3317 0.9976 0.6957; 0.5003 0.2383 0.6860; 0.3329 0.1667 0.9406; 0.4984 0.4161 0.9477; 0.3333 0.5006 0.1962; 0.4911 0.7556 0.1837; 0.3331 0.6805 0.4361; 0.5113 0.9139 0.4356; 0.3246 0.5049 0.6894; 0.5001 0.7502 0.6919; 0.3320 0.6665 0.9397; 0.5002 0.9181 0.9400; 0.6682 0.9999 0.1879; 0.8346 0.2478 0.1887; 0.6693 0.1641 0.4382; 0.8339 0.4147 0.4384; 0.6682 0.9975 0.6891; 0.8331 0.2496 0.6889; 0.6670 0.1665 0.9389; 0.8342 0.4155 0.9387; 0.6684 0.4901 0.1870; 0.8435 0.7557 0.1857; 0.6679 0.6661 0.4458; 0.8341 0.9156 0.4387; 0.6769 0.5045 0.6888; 0.8355 0.7517 0.6906; 0.6673 0.6667 0.9423; 0.8339 0.9177 0.9384"}}, "run_times": ["one phase's search with PET-MAD, and its r²SCAN+rVV10 relaxations in our DFT code (96 atoms): 119 s on 4 vCPUs (AMD EPYC).", "one phase's search with PET-MAD, and its r²SCAN+rVV10 relaxations in our DFT code (96 atoms): 130 s on 8 vCPUs (AMD EPYC).", "r²SCAN+rVV10 relaxations and responses to fields and strains, for 1 phase, in our DFT code (96 atoms): 120 s on one H200.", "the phases relaxed again in r²SCAN, in our DFT code, with steps from PET-MAD (96 atoms): 71 s on 4 vCPUs (AMD EPYC).", "r²SCAN relaxations and responses to fields and strains, for 1 phase, in our DFT code (96 atoms): 77 s on one H100.", "the phases relaxed again in PBEsol, in our DFT code, with steps from PET-MAD (96 atoms): 47 s on 4 vCPUs (AMD EPYC).", "PBEsol relaxations and responses to fields and strains, for 1 phase, in our DFT code (96 atoms): 78 s on one H200.", "the phases relaxed again in LDA, in our DFT code, with steps from PET-MAD (96 atoms): 51 s on 4 vCPUs (AMD EPYC).", "LDA relaxations and responses to fields and strains, for 1 phase, in our DFT code (96 atoms): 58 s on one H200.", "HSE06 relaxations and responses to fields and strains, for 1 phase, in our DFT code (96 atoms): 195 s on one H200."]}